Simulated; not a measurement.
{"formula": "CrN", "space_group": "Fm-3m", "property": "magnetic order and moments", "units": {"net spin moment": "μB per formula unit", "spin moment of Cr": "μB"}, "notes": ["An atom's calculated moment is the spin within a sphere whose radius is about 0.4 of its shortest bond. That isn't what is measured: in an ionic crystal it leaves out part of the ion's spin, a tenth in one test. So no difference from a measured moment is worked out.", "The measured volume is a single paper's, mostly at room temperature, and other papers' can differ from it by 1 or 2%.", "A ground state's magnetic order is among collinear orders.", "A ground state's net spin moment is of the spins alone.", "A ground state's spin moment of Cr is of the spin within an atomic sphere.", "A hybrid's magnetic order is among a few collinear orders from r²SCAN's search.", "The starting structure is a measured one from the Crystallography Open Database, with 2 atoms in the primitive cell.", "The ground states with a U are in PBE+U (U = 2.8 eV on Cr).", "Each ground state has the lowest of a few collinear magnetic orders, which needn't be the real crystal's.", "A method without structure_from relaxed the crystal itself. Its time sums all of its runs on this crystal, with any search of magnetic orders. A method with structure_from starts from that ground state, whose runs its time leaves out, and so does one with relaxed_again_from, which then relaxes the crystal by its own method. Runs on elements and free atoms, which many crystals share, are mostly left out too. Machines differ, so like runs' times can differ severalfold. K-points are counted before symmetry."], "calculated": {"the local density approximation": [{"method": "LDA", "program": "our DFT code", "qualified_as": {"net spin moment": "in its own antiferromagnetic order"}, "values": {"magnetic order": "antiferromagnetic", "net spin moment": 0.0, "spin moment of Cr": 1.65}, "vCPU_hours": 0.62, "longest_run": "Our DFT code, LDA relaxation (8 atoms, 600 k-points, spin-polarised, 6 steps): 57 s on 4 vCPUs (Intel Xeon)"}], "GGAs": [{"method": "AM05", "program": "VASP 6.6.1", "qualified_as": {"net spin moment": "in its own antiferromagnetic order"}, "values": {"magnetic order": "antiferromagnetic", "net spin moment": 0.0, "spin moment of Cr": 1.96}, "notes_on_the_results": {"notes": ["Its relaxed structure has space group R-3m."]}}, {"method": "BLYP", "program": "our DFT code", "qualified_as": {"net spin moment": "in its own antiferromagnetic order"}, "values": {"magnetic order": "antiferromagnetic", "net spin moment": 0.0, "spin moment of Cr": 2.13}, "vCPU_hours": 2.1, "longest_run": "Our DFT code, BLYP relaxation (8 atoms, 490 k-points, spin-polarised, 12 steps): 93 s on 16 vCPUs (Intel Xeon)"}, {"method": "PBE", "program": "VASP 6.6.1", "qualified_as": {"net spin moment": "in its own antiferromagnetic order"}, "values": {"magnetic order": "antiferromagnetic", "net spin moment": 0.0, "spin moment of Cr": 2.06}}, {"method": "PBE", "program": "our DFT code", "qualified_as": {"net spin moment": "in its own antiferromagnetic order"}, "values": {"magnetic order": "antiferromagnetic", "net spin moment": 0.0, "spin moment of Cr": 2.05}, "vCPU_hours": 1.8, "longest_run": "Our DFT code, PBE single point with band energies (8 atoms, 3,456 k-points, bands at 482 k-points, spin-polarised): 79 s on 16 vCPUs (Intel Xeon)"}, {"method": "PBEsol", "program": "our DFT code", "qualified_as": {"net spin moment": "in its own antiferromagnetic order"}, "values": {"magnetic order": "antiferromagnetic", "net spin moment": 0.0, "spin moment of Cr": 1.87}, "vCPU_hours": 3.5, "longest_run": "Our DFT code, PBEsol relaxation (8 atoms, 560 k-points, spin-polarised, 12 steps): 4.3 min on 16 vCPUs (Intel Xeon)"}, {"method": "PBEsol", "program": "VASP 6.6.1", "qualified_as": {"net spin moment": "in its own antiferromagnetic order"}, "values": {"magnetic order": "antiferromagnetic", "net spin moment": 0.0, "spin moment of Cr": 1.88}}, {"method": "revPBE", "program": "our DFT code", "qualified_as": {"net spin moment": "in its own antiferromagnetic order"}, "values": {"magnetic order": "antiferromagnetic", "net spin moment": 0.0, "spin moment of Cr": 2.12}, "vCPU_hours": 1.9, "longest_run": "Our DFT code, revPBE single point with band energies (8 atoms, 3,456 k-points, bands at 803 k-points, spin-polarised): 1.9 min on 16 vCPUs (Intel Xeon)"}, {"method": "RPBE", "program": "our DFT code", "qualified_as": {"net spin moment": "in its own antiferromagnetic order"}, "values": {"magnetic order": "antiferromagnetic", "net spin moment": 0.0, "spin moment of Cr": 2.15}, "vCPU_hours": 1.4, "longest_run": "Our DFT code, RPBE single point (8 atoms, 864 k-points, spin-polarised, light settings): 58 s on 4 vCPUs (Intel Xeon)"}], "GGAs with dispersion forces": [{"method": "BEEF-vdW", "program": "VASP 6.6.1", "qualified_as": {"net spin moment": "in its own antiferromagnetic order"}, "values": {"magnetic order": "antiferromagnetic", "net spin moment": 0.0, "spin moment of Cr": 2.19}}, {"method": "optB86b-vdW", "program": "VASP 6.6.1", "qualified_as": {"net spin moment": "in its own antiferromagnetic order"}, "values": {"magnetic order": "antiferromagnetic", "net spin moment": 0.0, "spin moment of Cr": 2.0}}, {"method": "optB88-vdW", "program": "VASP 6.6.1", "qualified_as": {"net spin moment": "in its own antiferromagnetic order"}, "values": {"magnetic order": "antiferromagnetic", "net spin moment": 0.0, "spin moment of Cr": 2.06}}, {"method": "PBE+D3", "program": "our DFT code", "qualified_as": {"net spin moment": "in its own antiferromagnetic order"}, "values": {"magnetic order": "antiferromagnetic", "net spin moment": 0.0, "spin moment of Cr": 1.99}, "vCPU_hours": 2.8, "longest_run": "Our DFT code, PBE+D3 relaxation (8 atoms, 560 k-points, spin-polarised, 12 steps): 2.9 min on 16 vCPUs (Intel Xeon)"}, {"method": "rev-vdW-DF2", "program": "VASP 6.6.1", "qualified_as": {"net spin moment": "in its own antiferromagnetic order"}, "values": {"magnetic order": "antiferromagnetic", "net spin moment": 0.0, "spin moment of Cr": 1.98}}, {"method": "revPBE+D3", "program": "our DFT code", "qualified_as": {"net spin moment": "in its own antiferromagnetic order"}, "values": {"magnetic order": "antiferromagnetic", "net spin moment": 0.0, "spin moment of Cr": 2.02}, "vCPU_hours": 2.3, "longest_run": "Our DFT code, revPBE+D3 relaxation (8 atoms, 560 k-points, spin-polarised, 9 steps): 1.8 min on 16 vCPUs (Intel Xeon)"}, {"method": "rVV10", "program": "VASP 6.6.1", "qualified_as": {"net spin moment": "in its own antiferromagnetic order"}, "values": {"magnetic order": "antiferromagnetic", "net spin moment": 0.0, "spin moment of Cr": 2.07}}, {"method": "vdW-DF-cx", "program": "VASP 6.6.1", "qualified_as": {"net spin moment": "in its own antiferromagnetic order"}, "values": {"magnetic order": "antiferromagnetic", "net spin moment": 0.0, "spin moment of Cr": 1.96}}, {"method": "vdW-DF2", "program": "VASP 6.6.1", "qualified_as": {"net spin moment": "in its own antiferromagnetic order"}, "values": {"magnetic order": "antiferromagnetic", "net spin moment": 0.0, "spin moment of Cr": 2.2}}, {"method": "vdW-DF3-opt2", "program": "VASP 6.6.1", "qualified_as": {"net spin moment": "in its own antiferromagnetic order"}, "values": {"magnetic order": "antiferromagnetic", "net spin moment": 0.0, "spin moment of Cr": 1.96}}], "meta-GGAs": [{"method": "LAK", "program": "VASP 6.6.1", "qualified_as": {"net spin moment": "in its own antiferromagnetic order"}, "values": {"magnetic order": "antiferromagnetic", "net spin moment": 0.0, "spin moment of Cr": 2.41}}, {"method": "MS2", "program": "VASP 6.6.1", "qualified_as": {"net spin moment": "in its own antiferromagnetic order"}, "values": {"magnetic order": "antiferromagnetic", "net spin moment": 0.0, "spin moment of Cr": 2.24}}, {"method": "OFR2", "program": "VASP 6.6.1", "qualified_as": {"net spin moment": "in its own antiferromagnetic order"}, "values": {"magnetic order": "antiferromagnetic", "net spin moment": 0.0, "spin moment of Cr": 2.14}}, {"method": "revTPSS", "program": "VASP 6.6.1", "qualified_as": {"net spin moment": "in its own antiferromagnetic order"}, "values": {"magnetic order": "antiferromagnetic", "net spin moment": 0.0, "spin moment of Cr": 2.1}}, {"method": "r²SCAN", "program": "our DFT code", "qualified_as": {"net spin moment": "in its own antiferromagnetic order"}, "values": {"magnetic order": "antiferromagnetic", "net spin moment": 0.0, "spin moment of Cr": 2.33}, "vCPU_hours": 0.8, "longest_run": "Our DFT code, r²SCAN relaxation (2 atoms, 22×22×22 k-mesh, spin-polarised, 4 steps): 56 s on 4 vCPUs (Intel Xeon)"}, {"method": "r²SCAN", "program": "VASP 6.6.1", "qualified_as": {"net spin moment": "in its own antiferromagnetic order"}, "values": {"magnetic order": "antiferromagnetic", "net spin moment": 0.0, "spin moment of Cr": 2.33}}, {"method": "r²SCAN", "program": "ABINIT 10.8.3", "qualified_as": {"net spin moment": "in its own antiferromagnetic order"}, "values": {"magnetic order": "antiferromagnetic", "net spin moment": 0.0, "spin moment of Cr": 2.33}}, {"method": "r²SCAN+D3", "program": "our DFT code", "qualified_as": {"net spin moment": "in its own antiferromagnetic order"}, "values": {"magnetic order": "antiferromagnetic", "net spin moment": 0.0, "spin moment of Cr": 2.31}, "vCPU_hours": 1.5, "longest_run": "Our DFT code, r²SCAN+D3 single point (8 atoms, 864 k-points, spin-polarised): 2.2 min on 4 vCPUs (Intel Xeon)"}, {"method": "r²SCAN+D4", "program": "our DFT code", "qualified_as": {"net spin moment": "in its own antiferromagnetic order"}, "values": {"magnetic order": "antiferromagnetic", "net spin moment": 0.0, "spin moment of Cr": 2.31}, "vCPU_hours": 1.9, "longest_run": "Our DFT code, r²SCAN+D4 relaxation (8 atoms, 240 k-points, spin-polarised, 10 steps): 1.7 min on 16 vCPUs (Intel Xeon)"}, {"method": "r²SCAN+rVV10", "program": "our DFT code", "qualified_as": {"net spin moment": "in its own antiferromagnetic order"}, "values": {"magnetic order": "antiferromagnetic", "net spin moment": 0.0, "spin moment of Cr": 2.31}, "vCPU_hours": 2.1, "longest_run": "Our DFT code, r²SCAN+rVV10 relaxation (8 atoms, 240 k-points, spin-polarised, 10 steps): 1.9 min on 16 vCPUs (Intel Xeon)"}, {"method": "r²SCAN-L", "program": "VASP 6.6.1", "qualified_as": {"net spin moment": "in its own antiferromagnetic order"}, "values": {"magnetic order": "antiferromagnetic", "net spin moment": 0.0, "spin moment of Cr": 2.23}, "notes_on_the_results": {"notes": ["By our own fit to the orders' energies, the Cr–Cr pairs at 2.96 Å favour opposed spins, yet this order has half of them parallel. So a non-collinear order, which this search leaves out, may be lower on the undistorted crystal, although this order's distortion can make up for that."]}}, {"method": "SCAN", "program": "VASP 6.6.1", "qualified_as": {"net spin moment": "in its own antiferromagnetic order"}, "values": {"magnetic order": "antiferromagnetic", "net spin moment": 0.0, "spin moment of Cr": 2.3}}], "functionals with a Hubbard U": [{"method": "PBE+U", "program": "our DFT code", "qualified_as": {"net spin moment": "in its own antiferromagnetic order"}, "values": {"magnetic order": "antiferromagnetic", "net spin moment": 0.0, "spin moment of Cr": 2.5}, "vCPU_hours": 0.43, "longest_run": "Our DFT code, PBE+U relaxation (8 atoms, 240 k-points, spin-polarised, 9 steps): 93 s on 4 vCPUs (Intel Xeon)"}, {"method": "PBEsol with its own U and V", "program": "our DFT code", "structure_from": "r²SCAN", "calculation": "linear response for U and V", "magnetic_order_of_its_ground_state": "antiferromagnetic", "values": {"spin moment of Cr": 2.55}, "vCPU_hours": 1.3, "longest_run": "Our DFT code, PBEsol+U+V self-consistent Hubbard parameters by DFPT with ground states and bands (8 atoms, 32 k-points, 8-point q-mesh, spin-polarised): 4.8 min on 16 vCPUs (Intel Xeon)"}, {"method": "r²SCAN with its own U and V", "program": "our DFT code", "structure_from": "r²SCAN", "calculation": "linear response for U and V in r²SCAN", "magnetic_order_of_its_ground_state": "antiferromagnetic", "values": {"spin moment of Cr": 2.56}, "vCPU_hours": 4.3, "longest_run": "Our DFT code, r²SCAN+U+V self-consistent Hubbard parameters by finite-difference linear response in the cell and a supercell, with ground states and bands (64 atoms, 4 k-points, spin-polarised): 16 min on 16 vCPUs (AMD EPYC)"}], "hybrid functionals": [{"method": "B3LYP", "program": "our DFT code", "qualified_as": {"net spin moment": "in its own antiferromagnetic order"}, "values": {"magnetic order": "antiferromagnetic", "net spin moment": 0.0, "spin moment of Cr": 2.44}, "vCPU_hours": 3.9, "longest_run": "Our DFT code, B3LYP relaxation (8 atoms, 108 k-points, spin-polarised, 7 steps): 3.3 min on 16 vCPUs (Intel Xeon)"}, {"method": "HSE06", "program": "our DFT code", "qualified_as": {"net spin moment": "in its own antiferromagnetic order"}, "values": {"magnetic order": "antiferromagnetic", "net spin moment": 0.0, "spin moment of Cr": 2.43}, "vCPU_hours": 3.6, "longest_run": "Our DFT code, HSE06 single point with band energies (8 atoms, 108 k-points, bands at 9 k-points, spin-polarised): 3.7 min on 16 vCPUs (Intel Xeon)"}, {"method": "HSE06+D3", "program": "our DFT code", "qualified_as": {"net spin moment": "in its own antiferromagnetic order"}, "values": {"magnetic order": "antiferromagnetic", "net spin moment": 0.0, "spin moment of Cr": 2.4}, "vCPU_hours": 7.2, "longest_run": "Our DFT code, HSE06+D3 relaxation (8 atoms, 108 k-points, spin-polarised, 5 steps): 12 min on 16 vCPUs (Intel Xeon)"}, {"method": "HSEsol", "program": "our DFT code", "qualified_as": {"magnetic order": "its energy against the other sort of order wasn't established", "net spin moment": "in its own antiferromagnetic order"}, "values": {"magnetic order": "antiferromagnetic", "net spin moment": 0.0, "spin moment of Cr": 2.39}, "vCPU_hours": 2.4, "longest_run": "Our DFT code, HSEsol relaxation (8 atoms, 108 k-points, spin-polarised, 5 steps): 2.4 min on 16 vCPUs (Intel Xeon)"}, {"method": "PBE0", "program": "our DFT code", "qualified_as": {"net spin moment": "in its own antiferromagnetic order"}, "values": {"magnetic order": "antiferromagnetic", "net spin moment": 0.0, "spin moment of Cr": 2.43}, "vCPU_hours": 4.1, "longest_run": "Our DFT code, PBE0 single point with band energies (8 atoms, 108 k-points, bands at 9 k-points, spin-polarised): 4.5 min on 16 vCPUs (Intel Xeon)"}, {"method": "r²SCAN0", "program": "our DFT code", "qualified_as": {"net spin moment": "in its own antiferromagnetic order"}, "values": {"magnetic order": "antiferromagnetic", "net spin moment": 0.0, "spin moment of Cr": 2.48}, "vCPU_hours": 2.9, "longest_run": "Our DFT code, r²SCAN0 relaxation (8 atoms, 108 k-points, spin-polarised, 6 steps): 2.5 min on 16 vCPUs (Intel Xeon)"}, {"method": "r²SCANh", "program": "our DFT code", "qualified_as": {"net spin moment": "in its own antiferromagnetic order"}, "values": {"magnetic order": "antiferromagnetic", "net spin moment": 0.0, "spin moment of Cr": 2.41}, "vCPU_hours": 2.8, "longest_run": "Our DFT code, r²SCANh relaxation (8 atoms, 108 k-points, spin-polarised, 5 steps): 2.1 min on 16 vCPUs (Intel Xeon)"}]}, "notes_on_the_results": {"notes_on_several_methods": [{"methods": ["BLYP", "PBE", "PBEsol", "revPBE", "RPBE", "BEEF-vdW", "optB86b-vdW", "optB88-vdW", "PBE+D3", "rev-vdW-DF2", "revPBE+D3", "rVV10", "vdW-DF-cx", "vdW-DF2", "vdW-DF3-opt2", "OFR2", "revTPSS"], "note": "Its relaxed structure has space group Pmmn."}]}}